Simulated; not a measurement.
{"formula": "Ca3Ga2P4", "space_group": "C2/c", "property": "point defect", "of": {"defect": "interstitial Ga"}, "method": {"name": "HSE06 supercell at one k-point, with the atoms held where r²SCAN left them after a search in PBEsol, and corrected for its size", "program": "VASP 6.6.1, with our DFT code for the band gap and the permittivities, and pydefect 0.10.1 for the correction", "known_error": "This sort of defect wasn't checked systematically, but donors' levels deeper than 0.1 eV were 0.3 eV from measured ones on average, and anion vacancies' 0.5 eV."}, "notes": ["Charges from +3 to −1 were calculated, in a supercell of 54 atoms whose images lie 9.9 Å apart. There, at one mean-value k-point, away from Γ, VASP relaxed eleven defect structures with PBEsol, and then, with r²SCAN, the best at each charge that the defect held. A relaxation stops, often at its first step in the second functional, once it is predicted to gain under 4 meV more in the first or 8 meV in the second, and that gain is counted. One that runs out of steps may have up to 50 meV left. The size correction (after Kumagai and Oba) uses a static permittivity of 15 to 24 by axis.", "Each charge's spin was chosen in PBEsol, at a k-point that splits degenerate levels, so a higher one may be the true one. Only its likeliest places were calculated, so a lower one may have been missed. Only the nearest neighbours are listed, so longer bonds may be left out.", "The remaining notes are on the crystal's structure and ground state.", "The gap in r²SCAN is typically 20 to 30% too narrow, by our tests."], "caution": "Some of these results are doubtful; see the notes after them.", "structure": {"cell": {"a": 12.619, "b": 9.851, "c": 6.454, "beta": 91.02}, "sites": [["Ca", "4e", 0, 0.1004, 0.25], ["Ca", "8f", 0.1215, 0.3728, 0.9759], ["Ga", "8f", 0.2026, 0.1213, 0.5918], ["P", "8f", 0.1141, 0.3279, 0.4785], ["P", "8f", 0.1539, 0.088, 0.9382]], "relaxed_in": "r²SCAN", "starting_structure": "a calculated one from the Materials Project"}, "values": {"host_band_gap_eV": 1.69, "stable_charges": [3, 2, 1, -1], "further_charges_may_be_stable": true, "transition_levels": [{"charges": "+3/+2", "above_valence_band_eV": 0.42, "below_conduction_band_eV": 1.26}, {"charges": "+2/+1", "above_valence_band_eV": 0.49, "below_conduction_band_eV": 1.19}, {"charges": "+1/-1", "above_valence_band_eV": 1.45, "below_conduction_band_eV": 0.23}]}, "ground_state": {"method": "r²SCAN", "program": "our DFT code", "energy_above_hull_meV_per_atom": 0, "magnetic_order": "none"}, "notes_on_the_results": {"notes": ["VASP then ran HSE06 on five of the defect's structures and on the perfect cell, with the atoms held. Those are the states that were stable in r²SCAN or might become so, and the hybrid hasn't tested any other charge. The valence-band top is the perfect cell's highest level, moved by r²SCAN's step from its k-point to the true top, and the gap of 1.7 eV is HSE06's by our DFT code.", "As the Fermi level rises through the gap, the defect's charge goes from +3 to +2, then +1, then −1. (+3/+2) lies 0.42 eV above the valence-band top and 1.26 eV below the conduction-band bottom. (+2/+1) lies 0.49 eV above the valence-band top and 1.19 eV below the conduction-band bottom. (+1/−1) lies 1.45 eV above the valence-band top and 0.23 eV below the conduction-band bottom. It takes more than one electron at once, but there the charge 0 lies 0.02 eV higher, so near that a negative U isn't shown.", "Counting from the valence-band top, the study from r²SCAN's energies, in the same gap, has (+3/+2) at 0.33 eV; (+2/+1) at 0.44 eV; (+1/−1) at 1.37 eV. Not all of that study's levels are settled.", "At a charge of +3, it has 4 P at 2.39 to 2.45 Å. At a charge of +2, with one unpaired electron, it has 4 P at 2.45 to 2.54 Å and 1 Ca at 2.97 Å. At a charge of +1, it has 4 P at 2.55 to 2.63 Å, 2 Ca at 2.90 to 2.94 Å and 2 Ga at 3.00 Å. At a charge of −1, it has 4 P at 2.44 to 2.97 Å, 1 Ga at 2.67 Å and 3 Ca at 2.92 to 2.96 Å.", "The charge +2 is stable by only 0.04 eV, which is within this method's error, so it may not be stable at all."]}, "run_times": {"this_property": ["Our DFT code, r²SCAN single point (18 atoms, 24 k-points): 9 s on 4 vCPUs (AMD EPYC).", "Our DFT code, HSE06 single point with band energies (18 atoms, 50 k-points, bands at 3 k-points): 3.1 min on 32 vCPUs (AMD EPYC).", "Our DFT code, r²SCAN single point with band energies (18 atoms, 50 k-points, bands at 4 k-points): 15 s on 4 vCPUs (AMD EPYC).", "Our DFT code, r²SCAN DFPT Γ-point phonons, permittivity and Born charges with their ground state (18 atoms, 72 k-points, further k-points of its own for the field's response): 3.2 min on 16 vCPUs (AMD EPYC).", "pydefect, finite-size charge corrections, 18 runs: 2 to 4 s each on 4 vCPUs, summing to 44 s.", "Its runs, timed or not, include those on the perfect crystal, and the semilocal search for the defect's structures."]}}